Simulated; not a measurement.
{"formula": "Cs2SnBr6", "space_group": "Fm-3m", "property": "relaxed structure and ground state", "method": {"name": "HSEsol", "program": "dft", "in_general": "The crystal is relaxed with density functional theory in a plane-wave PAW code, using HSEsol, a hybrid of PBEsol with a quarter of exact exchange at short range, with spin. DFT starts from a learned potential's guess (PET-MAD or PET-OMat) where that lies near the starting structure, and from the starting structure too where the guess goes far. A few collinear magnetic orders are tried wherever a moment survives, and the relaxation keeps the starting symmetry unless such an order lowers it. All this is at 0 K, for perfectly ordered crystals, without zero-point energy, spin–orbit coupling, a Hubbard U or long-range dispersion forces. Here r²SCAN relaxes each crystal first and searches its magnetic orders. HSEsol then relaxes it again on a coarser k-mesh, and its energy is corrected to the usual mesh by the change that r²SCAN shows between the two. In HSE06, where we tested it, that leaves an error of about 2 meV per atom in an insulator, and up to 20 in a metal. Where both functionals give a crystal no moments and a gap of over 0.15 eV, and r²SCAN shows that the coarser mesh displaces its structure, that is corrected in the same way.", "caveats": ["HSEsol keeps HSE06's screening length, which HSE06's authors chose partly by its agreement with 13 solids' measured band gaps, and this crystal may have been among them."]}, "values": {"volume_Å3_per_atom": 35.25, "density_g_per_cm3": 4.52, "formation_energy_eV_per_atom": -1.384, "band_gap_eV": 2.52, "least_direct_gap_eV": 2.52, "magnetic_order": "none"}, "structure": {"cell": {"a": 10.826}, "sites": [["Cs", "8c", 0.25, 0.25, 0.25], ["Sn", "4a", 0, 0, 0], ["Br", "24e", 0.24, 0, 0]], "relaxed_in": "HSEsol", "starting_structure": "a calculated one from the Materials Project", "before_relaxation": {"space_group": "Fm-3m", "cell": {"a": 10.986}, "sites": [["Cs", "8c", 0.25, 0.25, 0.25], ["Sn", "4a", 0, 0, 0], ["Br", "24e", 0.2394, 0, 0]]}}, "notes_on_the_results": {"notes": ["Relaxed Cs₂SnBr₆: space group Fm-3m, 9 atoms in the primitive cell, 35.25 Å³ per atom, 4.52 g/cm³", "Neighbours: Cs has 12 Br at 3.83 Å [CsBr₁₂ cuboctahedron]. Sn has 6 Br at 2.60 Å [SnBr₆ octahedron]. Br has 1 Sn at 2.60 Å and 4 Cs at 3.83 Å.", "Formation energy: −1.384 eV per atom, from bcc Cs (space group Im-3m), grey Sn (space group Fd-3m) and solid Br₂ (space group Cmce).", "Magnetism: no moments.", "r²SCAN had relaxed the crystal to 36.84 Å³ per atom.", "Band gap (HSEsol): 2.52 eV, direct, at Γ. On this structure r²SCAN's gap is 1.94 eV, and direct."]}, "run_times": {"this_calculation": ["r²SCAN single point, 3 runs (9 atoms): from 4 s (16 k-points) to 6 s (3×3×3 k-mesh, spin-polarised) on 4 vCPUs, summing to 15 s.", "r²SCAN relaxation (9 atoms, 3×3×3 k-mesh, 5 steps): 7 s on 4 vCPUs (Intel Xeon 6975P-C).", "r²SCAN relaxation (9 atoms, 5×5×5 k-mesh, 2 steps): 3 s on one H100 GPU.", "HSEsol relaxation (9 atoms, 16 k-points, 5 steps): 67 s on 16 vCPUs (Intel Xeon).", "r²SCAN single point with band energies, 2 runs (9 atoms, 3×3×3 k-mesh): 3 s (bands at 2 k-points) and 5 s (bands at 20 k-points) on 4 vCPUs (AMD EPYC).", "HSEsol single point (9 atoms, 3×3×3 k-mesh): 20 s on 16 vCPUs (AMD EPYC).", "Together these used 25 vCPU-minutes and 3 s of an H100."]}}